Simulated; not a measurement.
{"formula": "KTbS2", "space_group": "R-3m", "property": "self-trapping of a carrier as a small polaron", "of": {"carrier": "hole"}, "method": {"name": "r²SCAN+rVV10 supercell at one k-point, searched from several distortions in PBEsol, with the carrier's self-interaction avoided by taking its energy from an orbital of the distorted, neutral cell and its forces from a run with a twentieth of it, and corrected for the cell's size", "program": "VASP 6.6.1, with our DFT code for the permittivities, and pydefect 0.10.1 for the correction", "known_error": "In 34 cases in oxides and halides, of which only three were free holes, it agreed with measurement on whether a carrier traps itself."}, "notes": ["The remaining notes are on the crystal's structure and ground state.", "Tb is calculated as trivalent, with its 4f electrons held in the core, so their moment and levels are left out. Its PAW file is pslibrary's, regenerated with an added f projector that was set by agreement with VASP.", "The gap in r²SCAN+rVV10 is usually too narrow, but the 4f levels that are left out, above all Pr's and Tb's, can really lie inside a wide gap, and make the real one narrower still."], "caution": "Some of these results are doubtful; see the notes after them.", "values": {"trapping_energy_eV": 0.0}, "structure": {"cell": {"a": 4.037, "c": 21.801}, "sites": [["K", "3a", 0, 0, 0], ["Tb", "3b", 0, 0, 0.5], ["S", "6c", 0, 0, 0.2351]], "relaxed_in": "r²SCAN+rVV10", "starting_structure": "a measured one from the Crystallography Open Database"}, "ground_state": {"method": "r²SCAN+rVV10", "program": "our DFT code", "energy_above_hull_meV_per_atom": 0, "magnetic_order_without_4f_moments": "none"}, "notes_on_the_results": {"notes": ["The supercell has 48 atoms, and its images lie 11.1 Å apart. In that cell, at one mean-value k-point, away from Γ, VASP relaxed three starting distortions with PBEsol, and then with r²SCAN+rVV10 the two lowest that stayed localised. In r²SCAN+rVV10, at that k-point, the undistorted cell's highest filled orbital is 90% on S and 6% on K, counting only what lies within spheres about the atoms.", "No self-trapped hole was found. Held on a pair of S that were 3.77 Å apart, it costs 0.05 eV more than a free hole at the valence-band top, and is on the verge of spreading out. So the trapping energy is given as 0, though that cost is within this method's error. A large polaron, wider than the cell, isn't ruled out.", "A starting distortion around a single atom was calculated for S, and for no other element. The 4f shell of Tb is frozen, so the hole can't go into it here. If it does in the real crystal, it is trapped more deeply."]}, "run_times": {"this_property": ["Our DFT code, r²SCAN single point, 2 runs (4 atoms): 6 s (108 k-points) and 8 s (400 k-points) on 4 vCPUs (AMD EPYC).", "Our DFT code, r²SCAN single point with band energies, 2 runs (4 atoms, 108 k-points): 5 s (bands at 8 k-points) and 7 s (bands at 68 k-points) on 4 vCPUs (AMD EPYC).", "Our DFT code, r²SCAN DFPT Γ-point phonons, permittivity and Born charges with their ground state (4 atoms, 108 k-points, 256-point k-mesh for the field's response in a reduced basis, 400-point k-mesh for the sum of the electric susceptibility): 2.7 min on 4 vCPUs (AMD EPYC).", "pydefect, finite-size charge corrections, 5 runs: 3 to 5 s each on 4 vCPUs (AMD EPYC), summing to 18 s."]}}